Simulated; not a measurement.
{"formula": "AcAlWO6", "space_group": "P-31c", "property": "orbital make-up of the electronic states", "method": {"name": "r²SCAN, with Löwdin's projections of the states", "program": "our DFT code", "known_error": "In our tests on 61 crystals, our DFT code and VASP agreed within 0.05 eV on a centre and 1 point on a share nine times in ten, but another choice of orbitals often changes a share by 10 to 60% of itself, and typically moves a centre by 0.1 eV, or by 0.3 for an early metal's d and 0.7 for a metal's p."}, "notes": ["Our DFT code projects the states on free atoms' orbitals, made orthogonal by Löwdin's method, and our own script averages over energy, so counts and shares are approximate.", "A shell's centre is the mean energy of the middle 80% of its filled states, over all its element's atoms, and its marks are the means around their 10% and 90% points. Its count includes its share of the bonds, so a formally empty shell has one too.", "What a shell has below the lowest energy that is counted, as in the 2s bands of N, O and F, is left out, so its count can be short.", "Energies are from the valence-band top, and states are counted down to −12 eV. A shell may have gaps between its marks, so its centre is a mean and needn't be a level. Weight in a distant band can pull a mark far out, and the centre too.", "The shares of the highest filled and the lowest empty state are means over any states that are degenerate with them. Those within 0.3 eV can differ, since a flatter band nearby can outweigh that state.", "The rest of the states lies in shells that aren't named, such as most elements' outer s, or in no orbital, as between the atoms. Most metals' empty p shells aren't projected on, so their neighbours' counts and shares take in part of that weight.", "The d shell of Ac is wide enough to take in part of the neighbours' states, so its weight in the filled states can be too high.", "The f shell of Ac is empty in the free atom, so its count is mixed in from other states, and its weight in the filled states depends much on the projection.", "These states are calculated without spin–orbit coupling, which would split W 5d.", "The remaining notes are on the crystal's structure and ground state.", "In a wide-gap oxide of Ti, V, Nb, Ta, Mo or W, the gap in r²SCAN is typically 0 to 15% below the measured edge of absorption, by our tests.", "With spin–orbit coupling a gap in r²SCAN is usually too narrow, so it needn't be nearer the real one than the gap without."], "structure": {"cell": {"a": 5.095, "c": 10.693}, "sites": [["Al", "2c", "1/3", "2/3", 0.25], ["Ac", "2b", 0, 0, 0], ["W", "2d", "2/3", "1/3", 0.25], ["O", "12i", 0.0018, 0.3879, 0.1493]], "relaxed_in": "r²SCAN", "starting_structure": "a calculated one from the Alexandria database"}, "values": {"filled_shells": {"Al 3p": {"electrons_per_atom": 0.6, "centre_eV": -3.66, "lower_mark_eV": -5.0, "upper_mark_eV": -1.4}, "Ac 6d": {"electrons_per_atom": 0.9, "centre_eV": -2.74, "lower_mark_eV": -4.8, "upper_mark_eV": -0.8}, "Ac 5f": {"electrons_per_atom": 0.4, "centre_eV": -2.06, "lower_mark_eV": -4.6, "upper_mark_eV": -0.5}, "W 5d": {"electrons_per_atom": 3.0, "centre_eV": -4.17, "lower_mark_eV": -5.2, "upper_mark_eV": -2.0}, "O 2p": {"electrons_per_atom": 4.9, "centre_eV": -2.14, "lower_mark_eV": -4.7, "upper_mark_eV": -0.5}}, "shares_within_0.3_eV_of_the_valence_band_top_percent": {"O 2p": 93, "Ac 5f": 1, "Ac 6d": 1, "W 5d": 1, "the rest": 4}, "shares_within_0.3_eV_of_the_conduction_band_bottom_percent": {"W 5d": 67, "O 2p": 19, "Ac 6d": 6, "Ac 5f": 1, "the rest": 7}, "shares_of_the_highest_filled_state_percent": {"O 2p": 91, "Ac 5f": 2, "the rest": 6}, "shares_of_the_lowest_empty_state_percent": {"W 5d": 70, "O 2p": 12, "Ac 6d": 11, "the rest": 7}}, "ground_state": {"method": "r²SCAN", "program": "our DFT code", "energy_above_hull_meV_per_atom": 42, "magnetic_order": "none"}, "run_times": {"this_property": ["Our DFT code, r²SCAN single point with density of states (18 atoms, 108 k-points, 1,014-point k-mesh for the density of states): 27 s on 16 vCPUs (Intel Xeon)."]}}